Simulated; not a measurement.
{"formula": "Hf2TiS4", "space_group": "C2/m", "property": "altermagnetism and spin splitting", "method": {"name": "r²SCAN", "program": "dft", "known_error": "Its classing of a given order agreed with a second analysis for all 137 antiferromagnets in our tests, so it is as sure as the calculated order and structure."}, "notes": ["The values leave out spin–orbit coupling.", "The remaining notes are on the crystal's structure and ground state.", "Without a U, r²SCAN can turn an insulating sulfide or selenide with moments into a metal, as r²SCAN did GaV₄S₈ in our tests, though most such metals had no gap in HSE06 either.", "r²SCAN can give a metal moments that are too large, or that the real one lacks, and can choose the wrong order."], "values": {"is_altermagnet": false, "largest_spin_moment_within_a_sphere_μB": 0.97}, "structure": {"cell": {"a": 13.765, "b": 3.487, "c": 6.192, "beta": 116.9}, "sites": [["Hf", "4i", 0.2561, 0, 0.2439], ["Ti", "2a", 0, 0, 0], ["S", "4i", 0.1195, 0, 0.7947], ["S", "4i", 0.3739, 0, 0.7115]], "relaxed_in": "r²SCAN", "starting_structure": "a calculated one from the Alexandria database"}, "ground_state": {"method": "r²SCAN", "program": "dft", "energy_above_hull_meV_per_atom": 55, "magnetic_order": "antiferromagnetic"}, "notes_on_the_results": {"notes": ["In the calculated order, spins are parallel out to 3.49 Å, and opposed in all of the Ti–Ti pairs at 6.19 Å and in none at 6.97 Å. The real crystal's pattern can be another.", "It isn't an altermagnet, since a translation takes one spin's atoms to the other's, which makes the two spins' bands the same at every k-point. None of the orders that were searched is one."]}}